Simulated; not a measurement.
{"formula": "Rh7B3", "space_group": "P6_3mc", "property": "plasma frequency and Fermi velocity", "method": {"name": "r²SCAN", "program": "The DFT code and BoltzTraP2 26.3.1", "known_error": "In our tests on 28 metals, its plasma frequencies missed the measured ones by 13% in the median and were mostly too high, most of all in the magnets Fe and FeSn, at 1.7 and 2.6 times the measured."}, "notes": ["BoltzTraP2 interpolated the bands from 3360 irreducible k-points. The sums over the Fermi surface are at 300 K, without spin–orbit coupling. The plasma frequency is Drude's, unscreened. All electrons are taken to have one mean free path λ, which isn't calculated. Correlations that make electrons heavier are left out."], "structure": {"cell": {"a": 7.451, "c": 4.821}, "sites": [["Rh", "2b", "1/3", "2/3", 0], ["Rh", "6c", 0.1228, 0.8772, 0.1496], ["Rh", "6c", 0.4561, 0.5439, 0.5076], ["B", "6c", 0.189, 0.811, 0.7567]], "relaxed_in": "r²SCAN", "starting_structure": "a calculated one from the Materials Project"}, "values": {"plasma_frequency_eV": 2.48, "rms_fermi_velocity_1e5_m_per_s": 1.68, "resistivity_times_mean_free_path_1e-16_ohm_m2": 14.5, "lowest_plasma_frequency_eV": 2.48, "highest_plasma_frequency_eV": 2.48, "resistivity_times_mean_free_path_along_best_axis_1e-16_ohm_m2": 14.0, "resistivity_times_mean_free_path_along_worst_axis_1e-16_ohm_m2": 15.6}, "ground_state": {"method": "r²SCAN", "program": "dft", "energy_above_hull_meV_per_atom": 19, "magnetic_order": "none"}, "notes_on_the_results": {"notes": ["The plasma frequency is 2.48 eV in the ab plane and 2.48 along c, with a root mean square of 2.48.", "The resistivity times λ is 14.0 × 10⁻¹⁶ Ω m² in the ab plane and 15.6 along c, with a harmonic mean of 14.5."]}, "run_times": {"this_property": ["r²SCAN single point with band energies, 16 runs (20 atoms, 216 k-points): from 15 s (bands at 48 k-points) to 96 s (bands at 672 k-points) on 16 vCPUs (AMD EPYC), summing to 17 min.", "BoltzTraP2, band interpolation and Boltzmann transport, 5 runs (20 atoms, 14 bands): from 5 s (48 irreducible k-points) to 20 s (1,280 irreducible k-points) on 4 vCPUs (AMD EPYC), summing to 42 s.", "BoltzTraP2, band interpolation and Boltzmann transport (20 atoms, 14 bands, 3,360 irreducible k-points): 80 s on 32 vCPUs (Intel Xeon).", "Together these used 5.2 vCPU-hours."]}}